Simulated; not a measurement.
{"formula": "Hf2Ni3", "space_group": "I4/mmm", "property": "Bader charges", "method": {"name": "r²SCAN, with Bader's analysis of the density", "program": "our DFT code", "known_error": "In our tests on over 100 crystals, our DFT code's and VASP's mean charges of an element differed by 0.01 e in the median, and by about 0.3 e at most, in perchlorates, where our DFT code's match a calculation with all the electrons."}, "notes": ["Sites are numbered by element in the order of the structure's list, and are given only where an element's atoms differ by 0.05 e or more.", "A Bader charge is not an oxidation state: in a salt it's usually smaller, and in an alloy it also counts how the atoms share the space.", "Our own script averages the atoms' charges, and gives any maximum of the density on a bond between two like atoms of a non-metal or metalloid to those atoms.", "Electrons between the atoms, as in an electride, count as an atom's unless the density has a maximum there.", "The values leave out spin–orbit coupling."], "caution": "The crystal's structure or ground state is in some doubt; see the notes after the results.", "structure": {"cell": {"a": 3.241, "c": 13.958}, "sites": [["Hf", "4e", 0, 0, 0.3888], ["Ni", "2a", 0, 0, 0], ["Ni", "4e", 0, 0, 0.2009]], "relaxed_in": "r²SCAN", "starting_structure": "a calculated one from the Open Quantum Materials Database"}, "values": {"mean_charges_e": {"Hf": 1.48, "Ni": -0.99}, "charges_of_unlike_sites_e": {"Ni1": -1.24, "Ni2": -0.86}, "mean_basin_volumes_Å3": {"Hf": 13.4, "Ni": 15.5}}, "ground_state": {"method": "r²SCAN", "program": "our DFT code", "energy_above_hull_meV_per_atom": 76, "magnetic_order": "antiferromagnetic", "kind_of_order_is_decided_in_this_method": false}, "notes_on_the_results": {"notes": ["The remaining notes are on the crystal's structure and ground state.", "The crystal's relaxation began in space group Cmcm with 10 atoms in the primitive cell, and ended within 0.03 Å of the higher symmetry of space group I4/mmm.", "The magnetic order is undecided, since the lowest states are too close to rank with confidence. Only some starts reach its moments, and DFT often gives such a metal moments that the real one lacks, so this one's may not be real."]}, "run_times": {"this_property": ["Our DFT code, r²SCAN single point with Bader charges (10 atoms, 648 k-points, spin-polarised): 1.7 min on 16 vCPUs (Intel Xeon)."]}}